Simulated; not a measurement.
{"formula": "CaPtCuSi2", "space_group": "I-4m2", "property": "surface energy and work function", "of": {"face": "(0 0 1)", "terminations": ["Ca, with Si at 1.20 Å beneath it as cut", "Si, with PtCu at 1.27 Å beneath it as cut"]}, "method": {"name": "r²SCAN on a slab", "program": "dft", "known_error": "In our r²SCAN tests, work functions were 0.2 eV too low on average and up to 0.7 (37 faces of 16 crystals), and five elements' mean surface energies within 21% of measurement; compounds' are untested."}, "notes": ["The surface stress is rough: in our test on one face of a metal, it went from 0.8 to 1.9 N/m with the mesh and the thickness.", "The cut breaks 23.6 Ca–Si (3.15 Å), 11.8 Ca–Cu (3.21 Å), 11.8 Ca–Pt (3.21 Å) and 5.9 Si–Si (2.39 Å) bonds per nm², for the two new faces together.", "The slab's two sides differ, so its energy and stress are their means, and any pair of numbers is in the order of the terminations.", "The slab is bare and stoichiometric. A learned potential (PET-OMat) chose its cut and starting positions, from which r²SCAN relaxed it, with its middle held. A reconstruction may have been missed, and no other thickness was tried.", "The values leave out spin–orbit coupling."], "structure": {"cell": {"a": 4.116, "c": 9.878}, "sites": [["Ca", "2a", 0, 0, 0], ["Pt", "2c", 0, 0.5, 0.25], ["Cu", "2d", 0, 0.5, 0.75], ["Si", "4e", 0, 0, 0.379]], "relaxed_in": "r²SCAN", "starting_structure": "a calculated one from the Alexandria database", "slab": {"atoms": 15, "thickness_A": 14.8, "surface_cell": {"a": 4.12, "b": 4.12, "gamma": 90.0}}}, "values": {"mean_surface_energy_J_per_m2": 1.43, "work_function_eV": [2.7, 4.62], "mean_tensile_surface_stress_averaged_over_directions_N_per_m": 0.4, "outer_atoms_move_out_from_slab_middle_A": [{"Ca": -0.16}, {"Si": -0.15}]}, "ground_state": {"method": "r²SCAN", "program": "dft", "energy_above_hull_meV_per_atom": 13, "magnetic_order": "none"}, "notes_on_the_results": {"notes": ["Another cut of this face gives 1.46 J/m², as the mean of its two sides.", "Another cut of this face gives 1.47 J/m²."]}, "run_times": {"this_property": ["The learned potential PET-OMat, first guess at the structure, which DFT may not use (5 atoms): 26 s on 4 vCPUs (AMD EPYC).", "The learned potential PET-OMat, screening and relaxations of candidate slabs, 3 runs (at most 112 atoms): from 37 s (1 face) to 3.8 min (13 faces) on 16 vCPUs (AMD EPYC), summing to 5.1 min.", "r²SCAN relaxation in a fixed cell, 6 runs (cell with vacuum): from 29 s (20 atoms, 81 k-points, 5 steps) to 3.3 min (40 atoms, 35 k-points, 6 steps) on 16 vCPUs, summing to 7.7 min.", "r²SCAN single point, 9 runs: from 28 s (15 atoms, 196 k-points, cell with vacuum) to 4.0 min (40 atoms, 70 k-points, cell with vacuum) on 16 vCPUs, summing to 12 min.", "r²SCAN single point, 3 runs (5 atoms): from 26 s (14×14×14 k-mesh) to 2.3 min (2,548 k-points) on 4 vCPUs (Intel Xeon), summing to 4.2 min.", "Together these used 6.8 vCPU-hours.", "These runs were for 6 cuts of its faces together."]}}